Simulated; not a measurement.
{"material": "amorphous Hf₀.₆Ga₀.₄O₁.₈ on Si", "family": "amorphous insulators on silicon, germanium and other cubic channels", "design": {"channel": "Si", "host": "Hf", "guest": "Ga", "share": 0.4, "nitrogen": 0}, "what": "one periodic stack of amorphous Hf₀.₆Ga₀.₄O₁.₈ and Si(001), with two interfaces", "formula": "Ga16Hf24O88Si88", "method": "A stack is periodic, with two abrupt interfaces on Si(001), and has no native oxide, interlayer, hydrogen or fixed charge. The insulator has just enough extra anions to take the electrons of the faces' cut bonds. The insulator was melted and quenched between the faces by the learned potential PET-MAD, with every mass set to 25 u, under restraints that keep the channel whole, its back bonds free of anions, the anions apart and the film unpolarised. Then r²SCAN relaxed it for up to about eight steps at one k-point, with the channel's inner planes held, and lined up the two sides by the potentials at their atoms. The insulator's edges are medians over 6 cells of the glass alone, which PET-MAD quenched and r²SCAN relaxed. They are from PBE0 with 1/ε∞ of exact exchange, in one snapshot of PET-MAD's zero-point and 300 K vibrations. The channel's edges are HSE06's at r²SCAN's lattice, with the valence edge raised as spin–orbit coupling raises r²SCAN's. The code is our DFT code, but for the channel's lattice and spin–orbit shift and the glass's ε∞, which are VASP's.", "check_against_measurements": {"summary": "This method failed its check, against internal photoemission from one group on 12 channels and photoemission from seven groups on silicon. Between channels, a change in the insulator's conduction edge over the channel's valence edge was 0.68 eV off (root mean square), where 0.5 was allowed and predicting no change gives 0.70. A change of insulator was 0.69 eV off for electrons, against 0.64, and 0.87 for holes, against 0.92. Without silica, both were about twice as far off as predicting no change. Against internal photoemission, the conduction edges of insulators other than silica lay 0.5 eV too low on silicon, on average, and 0.5 eV too high on germanium. Barriers for holes were 0.7 eV too high on average, and Al₂O₃'s and HfO₂'s on silicon 0.9 to 2.3 eV too high. Nine of the alloy channels weren't compared, SiGe among them. The channel's gap, which the barrier for electrons subtracts, is unchecked, as are the density, the permittivity and the bonds.", "properties": {}}, "caveats": ["The potential feels no long-range field, and it sets where the ions near the interface end up, and so the interface's dipole. Melting eight pairs again in r²SCAN moved their mean barriers by up to 0.7 eV, and the standard errors leave that out.", "A stack has a gap if r²SCAN gives it over 0.3 eV at its one k-point. The others are averaged in, and the mean is unsound if they are the majority.", "By our own rule, a cell is partly crystallised if its cations' strongest Bragg peak is over half a perfect crystal's. Glassy ones have 0.15 to 0.4 of it, and some lie between.", "The hybrid's gaps of these glasses can miss those of real films by about 2 eV either way. Silica's is 9.9 eV against a measured 8.9 (Afanas'ev and Stesmans, 2000)."], "against_photoemission": "This very pair wasn't compared. In the check's HfO₂ on Si, the insulator's conduction edge over the channel's valence edge is 0.65 eV below the median of 3 series of measurements (whose values span 0.1 eV), and the barrier for holes is 1.12 eV above the median of 6 series of measurements (whose values span 0.6 eV). In the check's Hf₀.₇Si₀.₃O₂ on Si, the insulator's conduction edge over the channel's valence edge is 0.37 eV below the median of 2 series of measurements (whose values span 0.5 eV), and the barrier for holes is 1.20 eV above the median of 2 series of measurements (whose values span 0.6 eV). In the check's Hf₀.₉Si₀.₁O₂ on Si, the insulator's conduction edge over the channel's valence edge is 0.25 eV below one group's measured value, and the barrier for holes is 0.63 eV above one group's measured value. This design may miss by another amount.", "this_stack": {"electron_barrier_ev": 0.806, "hole_barrier_ev": 3.852, "r2scan_gap_at_one_k_point_ev": 1.248}, "mean_of_all_stacks": {"electron_barrier_ev": 0.793, "hole_barrier_ev": 3.866, "percent_with_a_gap": 90.0}, "partly_crystallised": false, "strongest_bragg_peak_of_the_cations": 0.241, "mean_atom_of_the_channel_faces": {"bonds_to_insulator_anions": 2.0, "bonds_to_insulator_cations": 0.0, "bonds_along_the_face": 0.0, "share_with_under_four_bonds": 0.0}, "largest_force_left_ev_angstrom": 0.237, "quench_ps": 13.8, "structure_from_learned_potential": {"lattice_angstrom": [[10.88, 0.0, 0.0], [0.0, 10.88, 0.0], [0.0, 0.0, 30.549]], "sites_fractional": [["Si", 0.9761, 0.9822, 0.4463], ["Si", 0.2842, 0.2567, 0.4486], ["Si", 0.9993, 0.4816, 0.4492], ["Si", 0.29, 0.7723, 0.4494], ["Si", 0.4867, 0.9888, 0.4431], ["Si", 0.7854, 0.2833, 0.4448], ["Si", 0.4785, 0.4776, 0.4468], ["Si", 0.7712, 0.7695, 0.4452], ["Si", 0.1355, 0.3693, 0.4045], ["Si", 0.3784, 0.1241, 0.3982], ["Si", 0.1307, 0.8744, 0.4065], ["Si", 0.377, 0.6236, 0.4015], ["Si", 0.6324, 0.3825, 0.4025], ["Si", 0.8795, 0.1294, 0.4013], ["Si", 0.6296, 0.8761, 0.4007], ["Si", 0.8848, 0.6238, 0.4039], ["Si", 0.0068, 0.2519, 0.3572], ["Si", 0.2477, 0.9989, 0.3571], ["Si", 0.0059, 0.7511, 0.3585], ["Si", 0.249, 0.5001, 0.3573], ["Si", 0.5064, 0.2537, 0.3568], ["Si", 0.7515, 0.0044, 0.3565], ["Si", 0.5027, 0.7498, 0.3568], ["Si", 0.7545, 0.5065, 0.3571], ["Si", 0.125, 0.125, 0.3116], ["Si", 0.375, 0.375, 0.3116], ["Si", 0.125, 0.625, 0.3116], ["Si", 0.375, 0.875, 0.3116], ["Si", 0.625, 0.125, 0.3116], ["Si", 0.875, 0.375, 0.3116], ["Si", 0.625, 0.625, 0.3116], ["Si", 0.875, 0.875, 0.3116], ["Si", 0.0, 0.0, 0.2671], ["Si", 0.25, 0.25, 0.2671], ["Si", 0.0, 0.5, 0.2671], ["Si", 0.25, 0.75, 0.2671], ["Si", 0.5, 0.0, 0.2671], ["Si", 0.75, 0.25, 0.2671], ["Si", 0.5, 0.5, 0.2671], ["Si", 0.75, 0.75, 0.2671], ["Si", 0.125, 0.375, 0.2226], ["Si", 0.375, 0.125, 0.2226], ["Si", 0.125, 0.875, 0.2226], ["Si", 0.375, 0.625, 0.2226], ["Si", 0.625, 0.375, 0.2226], ["Si", 0.875, 0.125, 0.2226], ["Si", 0.625, 0.875, 0.2226], ["Si", 0.875, 0.625, 0.2226], ["Si", 0.0, 0.25, 0.1781], ["Si", 0.25, 0.0, 0.1781], ["Si", 0.0, 0.75, 0.1781], ["Si", 0.25, 0.5, 0.1781], ["Si", 0.5, 0.25, 0.1781], ["Si", 0.75, 0.0, 0.1781], ["Si", 0.5, 0.75, 0.1781], ["Si", 0.75, 0.5, 0.1781], ["Si", 0.125, 0.125, 0.1336], ["Si", 0.375, 0.375, 0.1336], ["Si", 0.125, 0.625, 0.1336], ["Si", 0.375, 0.875, 0.1336], ["Si", 0.625, 0.125, 0.1336], ["Si", 0.875, 0.375, 0.1336], ["Si", 0.625, 0.625, 0.1336], ["Si", 0.875, 0.875, 0.1336], ["Si", 0.9986, 0.9992, 0.0908], ["Si", 0.2528, 0.2478, 0.0887], ["Si", 0.9979, 0.4987, 0.087], ["Si", 0.2508, 0.749, 0.0877], ["Si", 0.5013, 0.9975, 0.0868], ["Si", 0.7498, 0.2502, 0.0878], ["Si", 0.4976, 0.5029, 0.0888], ["Si", 0.7493, 0.7454, 0.0876], ["Si", 0.1249, 0.3702, 0.0441], ["Si", 0.3739, 0.1204, 0.0421], ["Si", 0.1156, 0.8702, 0.0463], ["Si", 0.3741, 0.6247, 0.0411], ["Si", 0.6197, 0.3751, 0.0447], ["Si", 0.8758, 0.1196, 0.0451], ["Si", 0.6245, 0.8684, 0.0415], ["Si", 0.8669, 0.6151, 0.0405], ["Si", 0.0244, 0.2185, 0.0015], ["Si", 0.2239, 0.0083, 0.0024], ["Si", 0.9746, 0.7633, 0.9999], ["Si", 0.2648, 0.4768, 0.999], ["Si", 0.477, 0.2721, 0.9996], ["Si", 0.7737, 0.975, 0.0004], ["Si", 0.5216, 0.7235, 0.9948], ["Si", 0.7205, 0.5054, 0.9938], ["Hf", 0.7556, 0.9404, 0.7691], ["O", 0.8744, 0.617, 0.7986], ["O", 0.1872, 0.189, 0.6791], ["Hf", 0.4546, 0.2826, 0.7928], ["O", 0.5716, 0.7067, 0.5691], ["O", 0.37, 0.4317, 0.6461], ["O", 0.9087, 0.321, 0.609], ["O", 0.7238, 0.2353, 0.4895], ["O", 0.7653, 0.4958, 0.6529], ["Hf", 0.5165, 0.0553, 0.6196], ["O", 0.2937, 0.344, 0.8156], ["O", 0.4364, 0.1563, 0.5681], ["Hf", 0.9962, 0.0609, 0.8301], ["Hf", 0.0727, 0.2526, 0.6297], ["Hf", 0.8054, 0.1597, 0.6008], ["Hf", 0.1196, 0.3948, 0.8242], ["O", 0.9639, 0.2746, 0.9574], ["O", 0.3607, 0.9787, 0.6287], ["O", 0.6255, 0.9808, 0.7231], ["Ga", 0.1424, 0.616, 0.5351], ["Ga", 0.9049, 0.2432, 0.7592], ["O", 0.5387, 0.2534, 0.9515], ["Hf", 0.5901, 0.1879, 0.5287], ["O", 0.9421, 0.2945, 0.7045], ["O", 0.3384, 0.176, 0.745], ["O", 0.6897, 0.5492, 0.749], ["O", 0.7107, 0.7221, 0.4898], ["O", 0.7248, 0.8137, 0.8966], ["O", 0.6899, 0.3072, 0.5778], ["O", 0.6276, 0.6216, 0.9788], ["O", 0.5295, 0.0671, 0.4856], ["O", 0.4424, 0.3833, 0.7308], ["O", 0.8109, 0.8333, 0.7213], ["Ga", 0.677, 0.1877, 0.8278], ["O", 0.6621, 0.0348, 0.8539], ["O", 0.0568, 0.7633, 0.5402], ["O", 0.3467, 0.733, 0.6118], ["O", 0.6704, 0.822, 0.8062], ["O", 0.8724, 0.8766, 0.4557], ["Hf", 0.9523, 0.7194, 0.6011], ["O", 0.0113, 0.029, 0.4953], ["O", 0.8907, 0.3813, 0.4608], ["O", 0.1266, 0.1155, 0.9859], ["O", 0.0571, 0.2333, 0.854], ["O", 0.0281, 0.695, 0.9572], ["O", 0.1941, 0.2512, 0.5863], ["O", 0.9995, 0.7223, 0.8676], ["Ga", 0.7354, 0.9093, 0.6709], ["O", 0.417, 0.9619, 0.8829], ["Hf", 0.825, 0.7438, 0.8446], ["Ga", 0.1331, 0.8025, 0.8417], ["O", 0.5932, 0.8889, 0.636], ["Ga", 0.7289, 0.7269, 0.5486], ["O", 0.2816, 0.7097, 0.4993], ["O", 0.8902, 0.0905, 0.8854], ["O", 0.6595, 0.3067, 0.7838], ["O", 0.8774, 0.8724, 0.985], ["O", 0.1401, 0.966, 0.8416], ["Hf", 0.5054, 0.5523, 0.7391], ["O", 0.504, 0.5416, 0.4945], ["O", 0.3937, 0.3575, 0.4608], ["O", 0.2071, 0.9835, 0.5582], ["Hf", 0.743, 0.4683, 0.807], ["Hf", 0.4446, 0.0095, 0.7342], ["O", 0.1288, 0.7445, 0.7827], ["O", 0.5194, 0.4811, 0.8051], ["Ga", 0.0151, 0.6273, 0.7666], ["O", 0.2152, 0.5222, 0.9519], ["O", 0.0132, 0.4513, 0.8831], ["Ga", 0.2421, 0.8803, 0.6082], ["Hf", 0.1078, 0.6035, 0.9085], ["Ga", 0.0254, 0.4403, 0.7074], ["Hf", 0.3917, 0.5774, 0.8394], ["O", 0.3928, 0.8791, 0.4597], ["O", 0.0699, 0.5268, 0.4925], ["O", 0.481, 0.7588, 0.9433], ["O", 0.8511, 0.8485, 0.5646], ["O", 0.207, 0.545, 0.8495], ["O", 0.2776, 0.9243, 0.9643], ["O", 0.7139, 0.5896, 0.8603], ["Hf", 0.0205, 0.9451, 0.552], ["O", 0.7185, 0.0363, 0.9565], ["O", 0.8149, 0.7583, 0.6454], ["O", 0.2287, 0.9557, 0.7247], ["O", 0.6635, 0.0697, 0.5694], ["O", 0.9052, 0.3713, 0.7992], ["O", 0.5185, 0.093, 0.7915], ["Hf", 0.5109, 0.9212, 0.8326], ["O", 0.2487, 0.1882, 0.4933], ["O", 0.5681, 0.6486, 0.6845], ["O", 0.4944, 0.5213, 0.8956], ["O", 0.3742, 0.6412, 0.773], ["Ga", 0.7865, 0.4421, 0.597], ["O", 0.9769, 0.0942, 0.5944], ["Hf", 0.7673, 0.6313, 0.6916], ["O", 0.8988, 0.9002, 0.8148], ["Ga", 0.4812, 0.7677, 0.6509], ["O", 0.736, 0.4344, 0.9469], ["O", 0.526, 0.2674, 0.8551], ["O", 0.4808, 0.1577, 0.6724], ["Ga", 0.2713, 0.1427, 0.5497], ["O", 0.8197, 0.1186, 0.7884], ["O", 0.9503, 0.594, 0.7106], ["Ga", 0.7532, 0.9883, 0.9019], ["Hf", 0.3557, 0.2857, 0.683], ["O", 0.0833, 0.5887, 0.5982], ["O", 0.4823, 0.7329, 0.8534], ["O", 0.394, 0.8906, 0.7827], ["Ga", 0.1771, 0.1099, 0.7333], ["O", 0.0782, 0.8539, 0.6188], ["O", 0.0533, 0.1474, 0.7706], ["O", 0.7545, 0.0721, 0.6524], ["O", 0.2388, 0.6569, 0.6898], ["Ga", 0.3461, 0.8518, 0.918], ["Hf", 0.5946, 0.3663, 0.906], ["Hf", 0.2764, 0.7783, 0.7376], ["O", 0.7522, 0.3157, 0.8684], ["Ga", 0.5924, 0.6792, 0.8984], ["O", 0.1273, 0.4189, 0.6604], ["Hf", 0.4251, 0.6448, 0.5385], ["Hf", 0.2429, 0.559, 0.6333], ["O", 0.4222, 0.8383, 0.7019], ["Hf", 0.9237, 0.2885, 0.896], ["O", 0.1016, 0.4746, 0.7628], ["O", 0.2896, 0.5455, 0.5631], ["O", 0.3696, 0.3734, 0.9892], ["O", 0.2384, 0.7455, 0.8879], ["O", 0.8259, 0.5922, 0.5702]]}, "structure_after_r2scan": {"lattice_angstrom": [[10.88, 0.0, 0.0], [0.0, 10.88, 0.0], [0.0, 0.0, 30.549]], "sites_fractional": [["Si", 0.9728, 0.981, 0.4455], ["Si", 0.2782, 0.2597, 0.4472], ["Si", 0.9948, 0.4823, 0.4466], ["Si", 0.2904, 0.7787, 0.4449], ["Si", 0.4879, 0.9914, 0.4426], ["Si", 0.7829, 0.2837, 0.4459], ["Si", 0.4743, 0.4775, 0.4469], ["Si", 0.7704, 0.7676, 0.4437], ["Si", 0.1331, 0.3712, 0.4035], ["Si", 0.3768, 0.1256, 0.3987], ["Si", 0.1286, 0.8778, 0.4052], ["Si", 0.3771, 0.6239, 0.4007], ["Si", 0.6308, 0.3829, 0.4036], ["Si", 0.8762, 0.1299, 0.4019], ["Si", 0.6297, 0.8778, 0.4009], ["Si", 0.8822, 0.6237, 0.4025], ["Si", 0.0049, 0.251, 0.357], ["Si", 0.2488, 0.0, 0.3564], ["Si", 0.005, 0.7511, 0.3577], ["Si", 0.2487, 0.5, 0.3566], ["Si", 0.5056, 0.2542, 0.3569], ["Si", 0.7515, 0.0043, 0.3562], ["Si", 0.5038, 0.7509, 0.3564], ["Si", 0.7528, 0.5047, 0.3567], ["Si", 0.125, 0.125, 0.3116], ["Si", 0.375, 0.375, 0.3116], ["Si", 0.125, 0.625, 0.3116], ["Si", 0.375, 0.875, 0.3116], ["Si", 0.625, 0.125, 0.3116], ["Si", 0.875, 0.375, 0.3116], ["Si", 0.625, 0.625, 0.3116], ["Si", 0.875, 0.875, 0.3116], ["Si", 0.0, 0.0, 0.2671], ["Si", 0.25, 0.25, 0.2671], ["Si", 0.0, 0.5, 0.2671], ["Si", 0.25, 0.75, 0.2671], ["Si", 0.5, 0.0, 0.2671], ["Si", 0.75, 0.25, 0.2671], ["Si", 0.5, 0.5, 0.2671], ["Si", 0.75, 0.75, 0.2671], ["Si", 0.125, 0.375, 0.2226], ["Si", 0.375, 0.125, 0.2226], ["Si", 0.125, 0.875, 0.2226], ["Si", 0.375, 0.625, 0.2226], ["Si", 0.625, 0.375, 0.2226], ["Si", 0.875, 0.125, 0.2226], ["Si", 0.625, 0.875, 0.2226], ["Si", 0.875, 0.625, 0.2226], ["Si", 0.0, 0.25, 0.1781], ["Si", 0.25, 0.0, 0.1781], ["Si", 0.0, 0.75, 0.1781], ["Si", 0.25, 0.5, 0.1781], ["Si", 0.5, 0.25, 0.1781], ["Si", 0.75, 0.0, 0.1781], ["Si", 0.5, 0.75, 0.1781], ["Si", 0.75, 0.5, 0.1781], ["Si", 0.125, 0.125, 0.1336], ["Si", 0.375, 0.375, 0.1336], ["Si", 0.125, 0.625, 0.1336], ["Si", 0.375, 0.875, 0.1336], ["Si", 0.625, 0.125, 0.1336], ["Si", 0.875, 0.375, 0.1336], ["Si", 0.625, 0.625, 0.1336], ["Si", 0.875, 0.875, 0.1336], ["Si", 0.9957, 0.002, 0.0916], ["Si", 0.2524, 0.2487, 0.0883], ["Si", 0.9971, 0.5, 0.087], ["Si", 0.2487, 0.7511, 0.088], ["Si", 0.4982, 0.0001, 0.087], ["Si", 0.7473, 0.2532, 0.088], ["Si", 0.4964, 0.5046, 0.0884], ["Si", 0.7484, 0.7451, 0.0881], ["Si", 0.1239, 0.3722, 0.044], ["Si", 0.3722, 0.1224, 0.0403], ["Si", 0.1126, 0.8739, 0.0475], ["Si", 0.3701, 0.6266, 0.0407], ["Si", 0.6184, 0.3782, 0.0434], ["Si", 0.8728, 0.1232, 0.0459], ["Si", 0.6217, 0.8689, 0.0433], ["Si", 0.8663, 0.6177, 0.04], ["Si", 0.0212, 0.2214, 0.0026], ["Si", 0.2165, 0.0109, 0.0028], ["Si", 0.9696, 0.7729, 0.0015], ["Si", 0.2604, 0.4806, 0.9983], ["Si", 0.473, 0.2784, 0.9988], ["Si", 0.7672, 0.9788, 0.0031], ["Si", 0.5195, 0.7268, 0.9962], ["Si", 0.7199, 0.5101, 0.9929], ["Hf", 0.7409, 0.9612, 0.7672], ["O", 0.8467, 0.6451, 0.7965], ["O", 0.1589, 0.1834, 0.6779], ["Hf", 0.4153, 0.3126, 0.7961], ["O", 0.5606, 0.7225, 0.5648], ["O", 0.3636, 0.4447, 0.6436], ["O", 0.8934, 0.3371, 0.6137], ["O", 0.722, 0.2382, 0.4917], ["O", 0.7345, 0.5146, 0.6547], ["Hf", 0.4903, 0.0798, 0.6201], ["O", 0.2463, 0.3312, 0.8165], ["O", 0.4206, 0.1719, 0.5655], ["Hf", 0.9696, 0.0863, 0.8342], ["Hf", 0.0581, 0.2596, 0.6299], ["Hf", 0.792, 0.1765, 0.6016], ["Hf", 0.0889, 0.4099, 0.8265], ["O", 0.9572, 0.2831, 0.9597], ["O", 0.3386, 0.0001, 0.6262], ["O", 0.6114, 0.0334, 0.7299], ["Ga", 0.1434, 0.6341, 0.526], ["Ga", 0.8817, 0.2645, 0.7605], ["O", 0.5371, 0.2621, 0.9507], ["Hf", 0.5793, 0.1962, 0.5278], ["O", 0.9248, 0.3139, 0.7061], ["O", 0.3069, 0.1935, 0.744], ["O", 0.6486, 0.5698, 0.7506], ["O", 0.71, 0.7172, 0.4883], ["O", 0.7095, 0.8375, 0.8967], ["O", 0.675, 0.322, 0.5791], ["O", 0.6236, 0.6249, 0.977], ["O", 0.5293, 0.0686, 0.4861], ["O", 0.3958, 0.4094, 0.7327], ["O", 0.7716, 0.8454, 0.7184], ["Ga", 0.6453, 0.2117, 0.827], ["O", 0.6296, 0.0666, 0.8592], ["O", 0.0482, 0.7589, 0.5454], ["O", 0.3287, 0.7553, 0.6179], ["O", 0.648, 0.858, 0.8066], ["O", 0.873, 0.8724, 0.456], ["Hf", 0.9443, 0.7218, 0.6037], ["O", 0.0042, 0.0291, 0.4947], ["O", 0.8895, 0.3815, 0.461], ["O", 0.1213, 0.1187, 0.9853], ["O", 0.0151, 0.2593, 0.8575], ["O", 0.0234, 0.7106, 0.9576], ["O", 0.1833, 0.261, 0.5878], ["O", 0.9805, 0.7377, 0.8687], ["Ga", 0.7336, 0.9156, 0.6628], ["O", 0.3916, 0.9859, 0.8849], ["Hf", 0.8086, 0.7692, 0.845], ["Ga", 0.1107, 0.8229, 0.844], ["O", 0.5737, 0.916, 0.6399], ["Ga", 0.7228, 0.7342, 0.5468], ["O", 0.2766, 0.7168, 0.496], ["O", 0.8597, 0.1136, 0.8884], ["O", 0.6299, 0.3355, 0.785], ["O", 0.8705, 0.8789, 0.9857], ["O", 0.1096, 0.9859, 0.8472], ["Hf", 0.459, 0.581, 0.7404], ["O", 0.4929, 0.5411, 0.4959], ["O", 0.3908, 0.3566, 0.4613], ["O", 0.1902, 0.9934, 0.5572], ["Hf", 0.718, 0.4904, 0.8071], ["Hf", 0.4353, 0.0517, 0.735], ["O", 0.1097, 0.7576, 0.786], ["O", 0.4693, 0.5029, 0.8061], ["Ga", 0.9939, 0.6443, 0.7678], ["O", 0.2039, 0.5301, 0.9521], ["O", 0.9865, 0.4737, 0.887], ["Ga", 0.2213, 0.8968, 0.6083], ["Hf", 0.095, 0.6145, 0.9098], ["Ga", 0.0138, 0.456, 0.7087], ["Hf", 0.3684, 0.6165, 0.8448], ["O", 0.394, 0.8807, 0.4593], ["O", 0.0648, 0.5325, 0.49], ["O", 0.4761, 0.7749, 0.9459], ["O", 0.8393, 0.8581, 0.5635], ["O", 0.1922, 0.5493, 0.852], ["O", 0.2585, 0.9188, 0.9648], ["O", 0.6941, 0.6152, 0.8599], ["Hf", 0.0019, 0.9543, 0.5529], ["O", 0.7008, 0.0428, 0.9615], ["O", 0.7991, 0.7647, 0.6442], ["O", 0.1576, 0.9584, 0.7299], ["O", 0.6465, 0.0866, 0.5732], ["O", 0.8794, 0.3992, 0.7979], ["O", 0.4901, 0.1315, 0.796], ["Hf", 0.4876, 0.954, 0.8344], ["O", 0.2324, 0.197, 0.4921], ["O", 0.5421, 0.6799, 0.6882], ["O", 0.4781, 0.5491, 0.8971], ["O", 0.3598, 0.6877, 0.781], ["Ga", 0.7679, 0.4558, 0.6003], ["O", 0.9621, 0.1132, 0.5901], ["Hf", 0.7395, 0.6462, 0.6952], ["O", 0.8808, 0.9222, 0.814], ["Ga", 0.4568, 0.8005, 0.6574], ["O", 0.7411, 0.4396, 0.9449], ["O", 0.4923, 0.3011, 0.8575], ["O", 0.4495, 0.1793, 0.673], ["Ga", 0.2545, 0.1534, 0.5485], ["O", 0.7946, 0.1421, 0.7906], ["O", 0.928, 0.6064, 0.712], ["Ga", 0.7268, 0.013, 0.905], ["Hf", 0.3174, 0.3108, 0.6835], ["O", 0.0665, 0.6036, 0.6229], ["O", 0.4702, 0.768, 0.8579], ["O", 0.3671, 0.9333, 0.7831], ["Ga", 0.1471, 0.1212, 0.7351], ["O", 0.0565, 0.8748, 0.6186], ["O", 0.0296, 0.1724, 0.7744], ["O", 0.7663, 0.0788, 0.6535], ["O", 0.2741, 0.6619, 0.6992], ["Ga", 0.3385, 0.8628, 0.9184], ["Hf", 0.5714, 0.3874, 0.9066], ["Hf", 0.2585, 0.8139, 0.7432], ["O", 0.7234, 0.3408, 0.8671], ["Ga", 0.582, 0.7029, 0.9], ["O", 0.1402, 0.4175, 0.6694], ["Hf", 0.4171, 0.6523, 0.5369], ["Hf", 0.2424, 0.5809, 0.6382], ["O", 0.3918, 0.8903, 0.703], ["Hf", 0.8892, 0.3181, 0.9029], ["O", 0.0823, 0.4945, 0.765], ["O", 0.2675, 0.5753, 0.5656], ["O", 0.3673, 0.3807, 0.9856], ["O", 0.2318, 0.7552, 0.8846], ["O", 0.817, 0.6009, 0.572]]}, "definitions": "The barrier for holes is the channel's valence edge less the insulator's, and that for electrons is the insulator's conduction edge less the channel's. By our own rule, the glass's valence edge passes over one filled level for every 20 anions, which in oxides usually puts it 0.2 to 0.7 eV under the highest, and with nitrogen can put it further. Its conduction edge passes over up to as many empty levels that are spread over fewer than ten atoms.", "run_times": ["r²SCAN and HSE06 on the channel's crystal in our DFT code (8 atoms): 26 s on 16 vCPUs (Intel Xeon).", "melt, quench and vibrations of the glass with PET-MAD, 6 runs (112 atoms): 1,640 to 2,486 s each on 4 vCPUs (AMD EPYC).", "r²SCAN relaxation of the glass in our DFT code, 6 runs (112 atoms): 163 to 326 s each on 16 vCPUs (AMD EPYC, Intel Xeon).", "levels of the glass in our DFT code, once with HSE06 and twice with dielectric-dependent PBE0, 6 runs (112 atoms): 487 to 642 s each on 16 vCPUs (AMD EPYC).", "melt and quench of the insulator on the channel with PET-MAD, 10 runs (216 atoms): 595 to 1,636 s each on 16 vCPUs (AMD EPYC, Intel Xeon).", "r²SCAN relaxation of the stack in our DFT code, 10 runs (216 atoms): 131 to 555 s each on 16 vCPUs (AMD EPYC, Intel Xeon)."]}